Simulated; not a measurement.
{"formula": "Mg2ZnGa5", "space_group": "Pbam", "property": "orbital make-up of the electronic states", "method": {"name": "r²SCAN, with Löwdin's projections of the states", "program": "our DFT code", "known_error": "In our tests on 61 crystals, our DFT code and VASP agreed within 0.05 eV on a centre and 1 point on a share nine times in ten, but another choice of orbitals often changes a share by 10 to 60% of itself, and typically moves a centre by 0.1 eV, or by 0.3 for an early metal's d and 0.7 for a metal's p."}, "notes": ["Our DFT code projects the states on free atoms' orbitals, made orthogonal by Löwdin's method, and our own script averages over energy, so counts and shares are approximate.", "A shell's centre is the mean energy of the middle 80% of its filled states, over all its element's atoms, and its marks are the means around their 10% and 90% points. Its count includes its share of the bonds, so a formally empty shell has one too.", "In our tests against measurement (in arXiv:1505.05245 and arXiv:2007.11150), r²SCAN put the d states of Zn and Cd 1.6 to 3.2 eV too high.", "Energies are from the Fermi level, and states are counted down to −17 eV. A shell may have gaps between its marks, so its centre is a mean and needn't be a level. Weight in a distant band can pull a mark far out, and the centre too.", "Densities of states are of both spins, and are converged to about 5%, except beside narrow peaks and in dips. Those at the Fermi level are averaged over about 0.1 eV, so beside a steep edge they take in its tail.", "The rest of the states lies in shells that aren't named, such as most elements' outer s, or in no orbital, as between the atoms. Most metals' empty p shells aren't projected on, so their neighbours' counts and shares take in part of that weight."], "values": {"filled_shells": {"Zn 3d": {"electrons_per_atom": 10.0, "centre_eV": -7.75, "lower_mark_eV": -7.9, "upper_mark_eV": -7.4}, "Ga 4s": {"electrons_per_atom": 1.3, "centre_eV": -5.85, "lower_mark_eV": -9.9, "upper_mark_eV": -1.3}, "Ga 4p": {"electrons_per_atom": 2.4, "centre_eV": -3.86, "lower_mark_eV": -8.6, "upper_mark_eV": -0.7}}, "states_at_the_fermi_level_per_eV_per_atom": 0.32, "mean_states_per_eV_per_atom_in_ranges_from_the_fermi_level": {"−1.5 to 0 eV": 0.32, "−0.3 to 0 eV": 0.33, "0 to 0.3 eV": 0.3, "0 to 1.5 eV": 0.34}, "shares_at_the_fermi_level_percent": {"Ga 4p": 59, "Ga 4s": 23, "the rest": 18}, "states_at_the_fermi_level_per_eV_per_atom_of_its_element": {"Zn 3d": 0.011, "Ga 4s": 0.12, "Ga 4p": 0.31}}, "structure": {"cell": {"a": 5.812, "b": 11.597, "c": 4.11}, "sites": [["Mg", "4g", 0.2446, 0.3739, 0], ["Zn", "2b", 0, 0, 0.5], ["Ga", "2d", 0, 0.5, 0.5], ["Ga", "4g", 0.243, 0.1215, 0], ["Ga", "4h", 0.0029, 0.2448, 0.5]], "relaxed_in": "r²SCAN", "starting_structure": "a calculated one from the Alexandria database"}, "ground_state": {"method": "r²SCAN", "program": "our DFT code", "energy_above_hull_meV_per_atom": 78, "magnetic_order": "none"}, "notes_on_the_results": {"notes": ["Within 1.5 eV of the Fermi level the density of states, per eV and atom and averaged over about 0.1 eV, is highest (0.40) at +1.00 eV. Within 1.5 eV of the Fermi level it is lowest (0.28) at +0.30 eV."]}, "run_times": {"this_property": ["Our DFT code, r²SCAN single point with density of states (16 atoms, 162 k-points, 1,152-point k-mesh for the density of states): 45 s on 16 vCPUs (AMD EPYC)."]}}